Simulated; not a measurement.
{"formula": "CaAu2Zn4", "space_group": "P4_2/mnm", "property": "orbital make-up of the electronic states", "method": {"name": "r²SCAN, with Löwdin's projections of the states", "program": "our DFT code", "known_error": "In our tests on 61 crystals, our DFT code and VASP agreed within 0.05 eV on a centre and 1 point on a share nine times in ten, but another choice of orbitals often changes a share by 10 to 60% of itself, and typically moves a centre by 0.1 eV, or by 0.3 for an early metal's d and 0.7 for a metal's p."}, "notes": ["Our DFT code projects the states on free atoms' orbitals, made orthogonal by Löwdin's method, and our own script averages over energy, so counts and shares are approximate.", "A shell's centre is the mean energy of the middle 80% of its filled states, over all its element's atoms, and its marks are the means around their 10% and 90% points. Its count includes its share of the bonds, so a formally empty shell has one too.", "In our tests against measurement (in arXiv:1505.05245 and arXiv:2007.11150), r²SCAN put the d states of Zn and Cd 1.6 to 3.2 eV too high.", "Energies are from the Fermi level, and states are counted down to −12 eV, or −17 for Zn 3d. A shell may have gaps between its marks, so its centre is a mean and needn't be a level. Weight in a distant band can pull a mark far out, and the centre too.", "Densities of states are of both spins, and are converged to about 5%, except beside narrow peaks and in dips. Those at the Fermi level are averaged over about 0.1 eV, so beside a steep edge they take in its tail.", "The empty d shell of Ca is projected on for the shares, and not for the counts.", "The d shell of Ca is wide enough to take in part of the neighbours' states, so its weight at the Fermi level can be too high.", "These states are calculated without spin–orbit coupling, which would split Au 5d."], "caution": "Some of these results are doubtful; see the notes after them.", "structure": {"cell": {"a": 7.61, "c": 4.304}, "sites": [["Ca", "2a", 0, 0, 0], ["Au", "4f", 0.2868, 0.2868, 0], ["Zn", "8i", 0.1445, 0.5979, 0]], "relaxed_in": "r²SCAN", "starting_structure": "a calculated one from the Alexandria database"}, "values": {"filled_shells": {"Au 5d": {"electrons_per_atom": 9.8, "centre_eV": -5.23, "lower_mark_eV": -6.9, "upper_mark_eV": -4.5}, "Zn 3d": {"electrons_per_atom": 10.0, "centre_eV": -7.72, "lower_mark_eV": -8.2, "upper_mark_eV": -7.0}}, "states_at_the_fermi_level_per_eV_per_atom": 0.3, "mean_states_per_eV_per_atom_in_ranges_from_the_fermi_level": {"−1.5 to 0 eV": 0.29, "−0.3 to 0 eV": 0.29, "0 to 0.3 eV": 0.27, "0 to 1.5 eV": 0.31}, "shares_at_the_fermi_level_percent": {"Ca 3d": 19, "Au 5d": 4, "Zn 3d": 1, "the rest": 76}, "states_at_the_fermi_level_per_eV_per_atom_of_its_element": {"Ca 3d": 0.39, "Au 5d": 0.045, "Zn 3d": 0.006}}, "ground_state": {"method": "r²SCAN", "program": "our DFT code", "energy_above_hull_meV_per_atom": 0, "magnetic_order": "none"}, "notes_on_the_results": {"notes": ["Within 1.5 eV of the Fermi level the density of states, per eV and atom and averaged over about 0.1 eV, is highest (0.49) at +1.00 eV. Within 1.5 eV of the Fermi level it is lowest (0.25) at +0.70 eV.", "The rest of the states lies in shells that aren't named, such as most elements' outer s, or in no orbital, as between the atoms. At the Fermi level it is so large that the named shells are a poor description. Most metals' empty p shells aren't projected on, so their neighbours' counts and shares take in part of that weight."]}, "run_times": {"this_property": ["Our DFT code, r²SCAN single point with density of states, 2 runs (14 atoms, 200 k-points, 1,215-point k-mesh for the density of states): 24 to 25 s each on 16 vCPUs (AMD EPYC).", "Of these, the runs added for the analysis of the shells (methods run: r²SCAN) used 6.4 vCPU-minutes.", "Of these, the runs added for the analysis of the Fermi level (methods run: r²SCAN) used 6.7 vCPU-minutes.", "A calculation may also rest on runs that weren't added for it."]}}